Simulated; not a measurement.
{"formula": "HfPt9Sn2", "space_group": "P4/mmm", "property": "Bader charges", "method": {"name": "r²SCAN, with Bader's analysis of the density", "program": "our DFT code", "known_error": "In our tests on over 100 crystals, our DFT code's and VASP's mean charges of an element differed by 0.01 e in the median, and by about 0.3 e at most, in perchlorates, where our DFT code's match a calculation with all the electrons."}, "notes": ["Sites are numbered by element in the order of the structure's list, and are given only where an element's atoms differ by 0.05 e or more.", "A Bader charge is not an oxidation state: in a salt it's usually smaller, and in an alloy it also counts how the atoms share the space.", "Our own script averages the atoms' charges, and gives any maximum of the density on a bond between two like atoms of a non-metal or metalloid to those atoms.", "Electrons between the atoms, as in an electride, count as an atom's unless the density has a maximum there.", "The values leave out spin–orbit coupling."], "structure": {"cell": {"a": 4.016, "c": 12.085}, "sites": [["Hf", "1a", 0, 0, 0], ["Pt", "1c", 0.5, 0.5, 0], ["Pt", "2e", 0, 0.5, 0.5], ["Pt", "2h", 0.5, 0.5, 0.3325], ["Pt", "4i", 0, 0.5, 0.1627], ["Sn", "2g", 0, 0, 0.3332]], "relaxed_in": "r²SCAN", "starting_structure": "a calculated one from the Alexandria database"}, "values": {"mean_charges_e": {"Hf": 2.02, "Pt": -0.49, "Sn": 1.21}, "charges_of_unlike_sites_e": {"Pt1": -0.58, "Pt2": -0.42, "Pt3": -0.45, "Pt4": -0.53}, "mean_basin_volumes_Å3": {"Hf": 11.2, "Pt": 17.4, "Sn": 13.7}}, "ground_state": {"method": "r²SCAN", "program": "our DFT code", "energy_above_hull_meV_per_atom": 0, "magnetic_order": "none"}, "run_times": {"this_property": ["Our DFT code, r²SCAN single point with Bader charges (12 atoms, 432 k-points): 32 s on 4 vCPUs (AMD EPYC)."]}}